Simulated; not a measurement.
{"formula": "Ba14Cu2In4N7", "space_group": "P2/m", "property": "magnetic ground state among collinear orders", "method": {"name": "r²SCAN+rVV10", "program": "dft", "known_error": "On metals with no moment on V to Ni or in an f shell in our tests, it told rightly whether a magnet has a net moment or is an antiferromagnet in 4 of 7, gave moments to 7 of 18 that have no magnetic order, and made weak magnets' moments several times too large. Its competing phases and elements may have used any of our builds. Put on one zero, their energies agreed within 0.13 meV per atom in nine of ten, but about one magnetic run in fifty ended in another state."}, "notes": ["The moments are spins alone, and a site's is that within a sphere whose radius is about 0.4 of its atom's shortest bond.", "A label such as Ba1 counts that element's sites, in the structure's order.", "r²SCAN+rVV10 can give a metal moments that are too large, or that the real one lacks, and can choose the wrong order."], "caution": "Some of these results are doubtful; see the notes after them.", "values": {"magnetic_order": "antiferromagnetic", "kind_of_order_is_decided_in_this_method": true, "net_moment_μB_per_formula_unit": 0.0, "site_moments_μB": {"Ba1": [0.4, -0.4], "Ba4": [0.03, -0.03], "In3": [0.04, -0.04]}, "list_of_orders": [{"order": "the ground state's order (spins opposed in all of the Ba1–Ba1 pairs at 8.05 Å, none at 9.21 Å and none at 21.58 Å)", "energy_meV_per_magnetic_atom": -78}, {"order": "spins opposed in all of the Ba1–Ba1 pairs at 8.05 Å, none at 9.21 Å and all at 21.58 Å", "energy_meV_per_magnetic_atom": -77}, {"order": "spins opposed in none of the Ba1–Ba1 pairs at 8.05 Å, all at 9.21 Å and all at 21.58 Å (0.5 μB on Ba)", "energy_meV_per_magnetic_atom": -20}, {"order": "spins opposed in none of the Ba1–Ba1 pairs at 8.05 Å, all at 9.21 Å and none at 21.58 Å (0.5 μB on Ba)", "energy_meV_per_magnetic_atom": -15.1}, {"order": "parallel spins on Ba1 (0.2 μB on Ba)", "energy_meV_per_magnetic_atom": 0}]}, "structure": {"cell": {"a": 9.206, "b": 8.061, "c": 21.632, "beta": 102.27}, "sites": [["Ba", "1a", 0, 0, 0], ["Ba", "1b", 0, 0.5, 0], ["Ba", "2k", 0, 0.2494, 0.5], ["Ba", "2m", 0.1146, 0, 0.1981], ["Ba", "2m", 0.2463, 0, 0.4116], ["Ba", "2m", 0.3353, 0, 0.5922], ["Ba", "2m", 0.414, 0, 0.7882], ["Ba", "2n", 0.2494, 0.5, 0.4169], ["Ba", "2n", 0.3293, 0.5, 0.591], ["Ba", "4o", 0.0766, 0.2573, 0.6899], ["Ba", "4o", 0.2491, 0.2498, 0.8915], ["Ba", "4o", 0.3395, 0.2667, 0.0865], ["Cu", "1d", 0.5, 0, 0], ["Cu", "1e", 0.5, 0.5, 0], ["Cu", "2l", 0.5, 0.2423, 0.5], ["In", "2n", 0.1436, 0.5, 0.1967], ["In", "2n", 0.4337, 0.5, 0.7794], ["In", "4o", 0.3708, 0.3014, 0.2835], ["N", "2m", 0.0573, 0, 0.6171], ["N", "2m", 0.1482, 0, 0.8051], ["N", "2m", 0.4807, 0, 0.9128], ["N", "2n", 0.047, 0.5, 0.6021], ["N", "2n", 0.2947, 0.5, 0.9945], ["N", "4o", 0.3008, 0.2407, 0.5025]], "relaxed_in": "r²SCAN+rVV10", "starting_structure": "a measured one from the Crystallography Open Database"}, "ground_state": {"method": "r²SCAN+rVV10", "program": "dft", "energy_above_hull_meV_per_atom": 51}, "notes_on_the_results": {"notes": ["By their coarse meshes of k-points, the list's energies can be several meV off.", "Spins are opposed in all of the Ba1–Ba1 pairs at 8.06 Å and in none at 9.21 Å. The spins form alternating (010) layers, 8.1 Å apart.", "This is the lowest state found from nine collinear starts. The list's distances and energies, per magnetic atom, are from rougher runs with fewer k-points, on the structure relaxed from parallel spins. With the two compared states relaxed and with the full k-points, this state lies 76 meV per magnetic atom below parallel spins. The list leaves out further states, from −9.4 up. The atoms that count as magnetic here are 4% of the Ba.", "The ground state's bands, in r²SCAN+rVV10, touch or overlap only slightly, and that functional can close a real gap."]}}